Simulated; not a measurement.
{"formula": "C10H10Cl4MnN2", "space_group": "C2/c", "property": "magnetocrystalline anisotropy and orbital moments", "method": {"name": "r²SCAN with spin–orbit coupling, in the projected form, by second variation", "program": "dft", "known_error": "On insulators with first-row d³ or high-spin d⁵ ions in our tests, it missed the measured anisotropy by up to 0.35 meV per magnetic atom. On eight of those in the DFT code, second variation missed by up to 0.13 meV, which was half of that crystal's measured value, and gave the wrong sign for one with a tiny anisotropy. r²SCAN has no unique form for spins that can tilt. On 60 random magnets with small cells, in the DFT code but with older PAW data and coarser k-meshes, the spin–orbit part in its multicollinear form, which we trust less, differed from the projected form's by a median of 21%, and had the other sign for 6. In the projected form, second variation came within 10% of self-consistent runs for 56 of the 58 of those that had both."}, "notes": ["These values belong to the calculated collinear order, which may well not be the real one, and another order would have others.", "The anisotropy is for 0 K, and includes the dipolar energy. We haven't tested the orbital moments against measurements.", "An element's sites are numbered as they come in the structure.", "The remaining notes are on the crystal's structure and ground state.", "Without a U, the gap in r²SCAN+rVV10 of a compound with moments on an open d shell can be several times too narrow.", "r²SCAN+rVV10 can choose the wrong magnetic order, or give one to a crystal that really has none."], "caution": "Some of these results are doubtful; see the notes after them.", "values": {"anisotropy_constant_MJ_per_m3": 0.01, "anisotropy_energy_meV_per_magnetic_atom": 0.019, "easy_axis": "[1 0 0.30]", "hard_axis": "[0.13 0 1]", "direction_is_clear_of_the_known_error": false, "orbital_moments_μB": {"spins along [1 0 0.30]": {"Mn": 0.005}, "spins along b": {"Mn": 0.004}}}, "structure": {"cell": {"a": 15.368, "b": 12.605, "c": 6.797, "beta": 114.12}, "sites": [["N", "8f", 0.2316, 0.0842, 0.1419], ["H", "8f", 0.0501, 0.2485, 0.9069], ["H", "8f", 0.0754, 0.0899, 0.3258], ["H", "8f", 0.2165, 0.2437, 0.1862], ["H", "8f", 0.1994, 0.4132, 0.7415], ["H", "8f", 0.2422, 0.0769, 0.6005], ["Mn", "4e", 0, 0.419, 0.25], ["C", "8f", 0.0487, 0.0801, 0.835], ["C", "8f", 0.0891, 0.1747, 0.9395], ["C", "8f", 0.1028, 0.0132, 0.3958], ["C", "8f", 0.1812, 0.1744, 0.0949], ["C", "8f", 0.1952, 0.0088, 0.5488], ["Cl", "8f", 0.0998, 0.4394, 0.0233], ["Cl", "8f", 0.1115, 0.2831, 0.4825]], "relaxed_in": "r²SCAN+rVV10", "starting_structure": "a measured one from the Crystallography Open Database"}, "ground_state": {"method": "r²SCAN+rVV10", "program": "dft", "energy_above_hull_meV_per_atom": 181, "magnetic_order": "antiferromagnetic", "kind_of_order_is_decided_in_this_method": false}, "notes_on_the_results": {"notes": ["In the calculated order, spins are opposed in all of the Mn–Mn pairs at 3.97 Å. The real crystal's pattern can be another.", "Spin–orbit coupling is added to the collinear state by second variation. In r²SCAN the spin moments within atomic spheres are Mn ±4.42, Cl2 ±0.03 μB. Without spin–orbit coupling, and on a rough k-mesh, the gap is about 0.7 eV.", "The easiest direction comes out as [1 0 0.30]. Spins along b cost 0.0187 meV per magnetic atom more, and along [0.13 0 1], the hardest, 0.0313. The barrier between the first two is K = 0.0100 MJ/m³. K is less than semilocal functionals usually miss by in an insulator, so which direction is easier isn't settled.", "In meV per magnetic atom, the energy along b less that along [1 0 0.30] is made of +0.0090 from spin–orbit coupling in second variation and +0.0097 from the dipolar fields between the atoms (without a sample's shape). Half the change in each element's spin–orbit energy is N +0.0000, H +0.0000, Mn +0.0031, C +0.0000, Cl +0.0058. That splits what two elements cause together equally between them, and would add up to the first part if second order were exact.", "Orbital moments are means over a site's atoms, projected on orthogonalised (Löwdin) atomic orbitals, in second variation, and positive where parallel to the atom's spin.", "The dipolar part is summed over the spin density of the run without spin–orbit coupling. It leaves out each atom's field on itself, taking an atom to be all the points that lie nearest to it. With touching spheres as the atoms, it would be +0.0101 meV per magnetic atom, in place of +0.0097.", "In its projected form, r²SCAN sees the spin density only along the direction that is being tested, so a tilt of the spins away from that direction has no exchange field.", "The finest k-mesh has 240 points, with a smearing of 0.05 eV. The directions are compared by their free energies at that smearing. The PAW data and the cutoff, of 561 eV, are the defaults of the DFT code.", "The remaining notes are on the crystal's structure and ground state.", "The magnetic order is undecided, since the lowest states are too close to rank with confidence.", "The gap depends on the order: in r²SCAN+rVV10 and on the same k-points, another state, with a net moment of 5.0 μB per formula unit, has a gap that is 0.06 eV narrower."]}, "run_times": {"this_property": ["r²SCAN single point (54 atoms, 30 k-points, spin-polarised): 88 s on 8 vCPUs (Intel Xeon).", "NumPy and SciPy, dipolar sum over the spin density: 92 s on 8 vCPUs (Intel Xeon).", "r²SCAN single point with force-theorem magnetic anisotropy, continued from the converged state, 2 runs (54 atoms, 30 k-points, spin-polarised): 3.6 min and 12 min (240-point k-mesh for the non-self-consistent bands) on 8 vCPUs (Intel Xeon).", "Together these used 2.5 vCPU-hours."]}}